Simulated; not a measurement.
{"step": "CH3CH(CH3)OH* → CH3CH(CH3)O* + H*", "covered_by": "(EtCp)*, 3 in the cell, or 1.9 a nm²", "abbreviations": {"EtCp": "ethylcyclopentadienyl, C7H9"}, "face": "Ir(111)", "about": "Part of a network of reactions for the thermal atomic layer deposition of Ir on itself. The slab was cut from the crystal at rev-vdW-DF2's lattice (a = 3.859 Å), and is 11.1 Å thick, with its lowest 67% of atoms held. In rev-vdW-DF2's tests of this slab with Cl, CO and an adatom, a finer k-mesh than the energies' moved an energy of adsorption by up to 0.02 eV (1.0%), a wider cell (where the site was the same) by 0.05 eV (2.3%), and more held layers by 0.06 eV (2.9%), where the percentages are of those energies' mean size.", "method": "Plane-wave PAW DFT in our DFT code. rev-vdW-DF2 made the structures and vibrations, from starts that learned potentials proposed, and r²SCAN+rVV10, optB88-vdW and RPBE are single points on those structures. optB88-vdW is close kin to rev-vdW-DF2, so their agreement shows little. RPBE has no dispersion, so it binds large fragments too weakly, to the slab and to each other. A star marks what is adsorbed. Energies are electronic, with no zero-point energy unless they say so. PET-MAD ran with D3 dispersion. The slab is Ir150, with its lowest 100 atoms held, in a cell of 1.61 nm² by 30 Å, with a dipole correction. Its k-mesh is 2×2 shifted for structures and 3×3 shifted for energies, which are extrapolated from a Gaussian smearing of 0.2 eV. Each energy had a search for lower electronic states. rev-vdW-DF2's also tested for a magnet, and the other methods have spin only where it found one. In a bond or a structure the slab's atoms are marked (s) and the layer's (l), and z is from the slab's highest atom under the layer alone. Atoms count as bonded within 1.22 times the sum of their covalent radii plus 0.1 Å, and hollows of different stacking aren't told apart. Wavenumbers are with the slab held still, so by the reduced mass the stretch of a bond to one of its atoms is too low, by up to about half where that atom is much the lighter. The layer is held still too, so the stretch of a heavy atom's bond to one of its light atoms can be several times too low. The layer's copies are spectators, and whatever the equation names is added to them. Every structure has that same count, which stay whole on the slab but are arranged anew, and its energy is taken against the layer alone, as its own search arranged it, which needn't be the lowest way. What is added can squeeze the spectators into the rest of a small cell, which can cost more than on a wide face at this coverage. Only a metal atom that is added, bare or in a complex, may bond to spectators, and not if one of its ligands is their like. Any other bond to one counts as another species, and so as another step. Whether such a layer would form, or last at a process's temperature, isn't tested here. Each reactant and product is at its lowest found, in a cell of its own with the whole layer.", "the_layer_alone_in_rev-vdW-DF2": {"copies_by_their_bonds": {"C to 1 Ir (×5)": 3}}, "search": "The learned potential PET-MAD began 18 scans and 40 guesses with the bonds half made, tried tops in 64 further arrangements of the spectators, and refined the lowest. DFT tried 3 of its lowest paths, and a lower one may exist. Moves between sites, of the spectators too, are taken to be faster than the step.", "known_errors": ["Against 15 barriers of small molecules on Ru, Rh, Ir and NiAl, derived from measurements (three are those of functionals that match molecular beams, one of them RPBE), the mean absolute error was 0.41 eV (46% of the mean size) in rev-vdW-DF2, 0.50 (55%) in r²SCAN+rVV10, 0.35 (39%) in optB88-vdW and 0.16 (18%) in RPBE. On average rev-vdW-DF2 put the 7 from the gas 0.56 eV (77%) too low, the 5 splittings on the surface 0.29 eV (31%) too low and the 3 recombinations 0.28 eV (22%) too high. In rev-vdW-DF2, 29 differences between them of over 0.2 eV (0.87 on average) were 58% off, and 86% had the right sign. So rev-vdW-DF2 missed our pass mark (0.2 eV and 25%, with differences under 50% off and 85% right in sign). RPBE met it. Trends between faces are barely tested. No measured case had a halogen, a precursor or a large ligand, or was on Mo or a silicide.", "That check is of clean faces. Among spectators only two values were checked, water's binding among O on Ru and CO's barrier to burning among O on Rh (with 0.44 of a layer, against the measured 0.5), and the mean absolute error was 0.18 eV (20% of the mean size) in rev-vdW-DF2, 0.33 (37%) in r²SCAN+rVV10, 0.18 (21%) in optB88-vdW and 0.27 (30%) in RPBE. These are too few for a pass.", "A lower arrangement may exist. A fragment that is no step's reactant has seldom had such a start.", "Of 161 random states and tops on covered faces, a search twice as long from another seed found one lower by over 0.1 eV for 29 (18%), by 1.12 eV at most, and only a higher one for 25. It found one for 1 of the 2 that had none.", "In 14 random cases with no spin in the narrower cells, VASP's r²SCAN+rVV10 gave the saddles' heights over their two ends within 0.008 eV of this program's on average (1.0% of their mean size), and 0.04 eV at worst."], "outcome": "The top is a saddle that was converged on DFT's forces, with a negative curvature along its mode. DFT relaxations from its two sides gave the structures before and after it. Those could stop at 0.05 eV/Å, so either may be a shelf and no true minimum.", "top_above_the_reactants_eV": {"covered": {"rev-vdW-DF2": 0.53, "r²SCAN+rVV10": 0.54, "optB88-vdW": 0.56}, "clean": {"rev-vdW-DF2": 0.71, "r²SCAN+rVV10": 0.75, "optB88-vdW": 0.75, "RPBE": 0.9}}, "top_above_the_free_molecule_eV": {"covered": {"rev-vdW-DF2": -0.18, "r²SCAN+rVV10": -0.31, "optB88-vdW": -0.27, "RPBE": 0.95, "range": "1.26 eV, 295% of their mean size (0.13 eV without RPBE)", "signs": "differ, but only by RPBE's"}, "clean": {"rev-vdW-DF2": -0.16, "r²SCAN+rVV10": -0.34, "optB88-vdW": -0.16, "RPBE": 0.93}}, "rise_of_the_top_from_the_clean_face_eV": {"rev-vdW-DF2": -0.02, "r²SCAN+rVV10": 0.02, "optB88-vdW": -0.11, "RPBE": 0.02, "range": "0.13 eV, of values near zero (0.13 eV without RPBE)", "signs": "too near zero to tell"}, "rates": {"about": "By transition-state theory, at kT/h over the highest in free energy of the top and the two sides, with no tunnelling, diffusion or count of equivalent paths. Where two fragments meet, a constant is per site, and is to be multiplied by both coverages. The adsorbate's atoms vibrate harmonically on a rigid slab, with imaginary modes and those under 50 cm⁻¹ raised to that, which understates the entropy of what is loosely bound. They leave out the layer's own vibrations and the entropy of its arrangements. The products apart have no energy here, so no rise to them is counted.", "°C": [200, 300, 400], "forward": {"rev-vdW-DF2_zero_point_change_to_the_top_eV": -0.19, "rev-vdW-DF2_prefactor_over_the_top_at_300_°C_per_s": "1.0e+12", "log10_rate_constant_per_s": {"rev-vdW-DF2": [8.4, 9.0, 9.5], "r²SCAN+rVV10": [8.3, 8.9, 9.4], "optB88-vdW": [8.1, 8.8, 9.3], "RPBE": [4.6, 5.9, 6.9], "range": [3.8, 3.1, 2.6], "range_without_RPBE": [0.3, 0.2, 0.2]}}, "from_the_gas": {"about": "Of an ideal gas that is trapped at every collision, and then either leaves or takes this step, on 15 sites a nm². It assumes a free way to where the path begins, which may be a ready hole in the layer, so the real chance may be orders of magnitude lower.", "collisions_per_site_and_s_at_10_Pa": [10000.0, 9500.0, 8700.0], "log10_chance_per_collision_if_the_way_in_is_free": {"rev-vdW-DF2": [-1.2, -1.7, -2.0], "r²SCAN+rVV10": [-0.2, -0.6, -1.0], "optB88-vdW": [-0.4, -0.9, -1.3], "RPBE": [-13.2, -11.6, -10.4], "range": [13.0, 11.0, 9.4], "range_without_RPBE": [1.0, 1.1, 1.0]}}}, "in_rev-vdW-DF2": {"apart": {"CH3CH(CH3)OH*": "no bond to the slab", "H*": "H to 1 Ir"}, "along_the_path": {"before": {"eV_against_the_top_on_the_structures_mesh": -0.56, "parting_O11–H12_Å": 0.99, "bonded": "no bond to the slab"}, "top": {"eV_against_the_top_on_the_structures_mesh": 0.0, "parting_O11–H12_Å": 1.43, "bonded": "O to 1 Ir; H to 1 Ir"}, "after": {"eV_against_the_top_on_the_structures_mesh": -0.51, "parting_O11–H12_Å": 2.88, "bonded": "O to 1 Ir; H to 1 Ir"}}, "at_the_top": {"bonds_to_the_slab_Å": {"O11–Ir(s)": [2.16], "H12–Ir(s)": [1.76]}, "own_bonds_Å": {"C1–C5": 1.52, "C5–C7": 1.52, "C5–O11": 1.43}, "bader_charge_e": -0.24, "bader_charges_e": {"C1": 0.01, "C5": 0.49, "C7": 0.02, "O11": -0.95}, "work_function_eV": {"the_layer_alone": 3.85, "with_it": 3.86}, "wavenumbers_cm-1": "934i 63 81 95 169 212 223 229 286 387 451 532 744 822 892 907 917 1071 1100 1124 1148 1282 1294 1330 1348 1410 1418 1429 1443 2617 2874 2932 2954 2986 2999 3007", "to_the_nearest_spectators_Å": ["H2–H(l) 2.47", "O11–H(l) 2.71", "H2–H(l) 2.97"], "structure_Å": "C1 0.00 0.00 3.16; H2 0.16 0.65 2.28; H3 -0.84 0.41 3.74; H4 0.91 0.03 3.78; C5 -0.31 -1.42 2.72; H6 -1.24 -1.40 2.09; C7 -0.54 -2.38 3.88; H8 -0.77 -3.38 3.51; H9 0.37 -2.44 4.51; H10 -1.37 -2.03 4.51; O11 0.75 -1.95 1.92; H12 0.20 -3.10 1.27; Ir(s) 0.90 -1.46 -0.18; Ir(s) -0.45 -3.84 -0.19; H(l) 0.63 3.06 2.50; H(l) 2.84 -0.28 2.31; H(l) -1.51 3.09 2.50"}}, "notes": ["CH3CH(CH3)OH* is bound differently on the clean face (O to 1 Ir), so the two faces' values are of unlike states.", "Some of the clean face's values are from a cell of another width."], "doubts": ["The barrier to getting through the layer from the gas has no estimate here, and may be what limits this step."], "run_times": ["a search for a fragment's layers with the learned potential PET-MAD (262 atoms): 4,219 s on 16 vCPUs (AMD EPYC).", "anneals by molecular dynamics, and relaxations with a learned potential, and not DFT (198 atoms): 129 s on one shared H100.", "relaxations with a learned potential, and not DFT (198 atoms): 2 s on one shared H100.", "rev-vdW-DF2 relaxation of a slab in our DFT code, 4 runs (198 atoms): 288 to 540 s each on 16 vCPUs (AMD EPYC).", "a run of our DFT code that needed more memory, 2 runs (198 atoms): 354 to 375 s each on 16 vCPUs (AMD EPYC).", "rev-vdW-DF2 single point on a slab in our DFT code, with a search for lower electronic states, 3 runs (198 to 210 atoms): 757 to 1,034 s each on 32 vCPUs (AMD EPYC).", "a search for a fragment's poses with the learned potential PET-MAD (162 atoms): 1,286 s on 16 vCPUs (Intel Xeon).", "a search for a step's saddles with the learned potential PET-MAD, 2 runs (162 to 210 atoms): 855 to 984 s each on 16 vCPUs (AMD EPYC).", "a search for a fragment's poses among spectators with the learned potential PET-MAD (210 atoms): 1,586 s on 16 vCPUs (Intel Xeon).", "rev-vdW-DF2 search for a saddle and its ends in our DFT code, with the learned potential PET-MAD choosing the steps (210 atoms): 2,414 s on 16 vCPUs (AMD EPYC).", "r²SCAN+rVV10 single point on a slab in our DFT code, with a search for lower electronic states (198 atoms): 1,107 s on 16 vCPUs (AMD EPYC).", "optB88-vdW single point on a slab in our DFT code, with a search for lower electronic states (198 atoms): 340 s on 16 vCPUs (AMD EPYC).", "RPBE single point on a slab in our DFT code, with a search for lower electronic states (198 atoms): 311 s on 16 vCPUs (AMD EPYC).", "rev-vdW-DF2 single point on a slab in our DFT code, with a search for lower electronic states (198 atoms): 130 s on 16 vCPUs (AMD EPYC).", "r²SCAN+rVV10 single point on a slab in our DFT code, with a search for lower electronic states (210 atoms): 1,170 s on 32 vCPUs (Intel Xeon).", "optB88-vdW single point on a slab in our DFT code, with a search for lower electronic states (210 atoms): 202 s on 32 vCPUs (AMD EPYC).", "RPBE single point on a slab in our DFT code, with a search for lower electronic states (210 atoms): 124 s on 32 vCPUs (AMD EPYC).", "rev-vdW-DF2 force constants of an adsorbate by finite differences in our DFT code, 2 runs (210 atoms): 2,570 to 3,647 s each on 16 vCPUs (Intel Xeon)."]}